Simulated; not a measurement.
{"formula": "CaBeO2", "space_group": "P3_121", "property": "band gap", "method": {"name": "HSE06, without phonons or spin–orbit coupling, but for the values that name the coupling", "program": "dft", "known_error": "In our tests on four oxides of alkali or alkaline-earth metals to which it gave over 4 eV, HSE06 was 1.0 to 1.7 eV narrower than the measured band gap."}, "notes": ["In hindsight, the tests on four oxides probably overstate HSE06's error by about a fifth, since for Li₂O and CaO they set its indirect gap against a measured one that is probably direct. With its direct gaps for those two, HSE06 is about 0.8 to 1.35 eV too narrow."], "values": {"band_gap_eV": 6.88, "gap_type": "indirect", "valence_top_at": "K", "conduction_bottom_at": "Γ", "least_direct_gap_eV": 7.07, "least_direct_gap_at": "Γ", "band_gap_with_spin_orbit_eV": 6.88}, "structure": {"cell": {"a": 5.043, "c": 5.709}, "sites": [["Ca", "3a", 0.3486, 0, "1/3"], ["Be", "3b", 0.4397, 0, "5/6"], ["O", "6c", 0.1476, 0.7231, 0.9618]], "relaxed_in": "r²SCAN", "starting_structure": "a calculated one, made by putting other elements into a structure from the Materials Project or the Crystallography Open Database and relaxing it with the learned potential PET-OMat"}, "ground_state": {"method": "r²SCAN", "program": "dft", "energy_above_hull_meV_per_atom": 33, "band_gap_eV": 5.87, "magnetic_order": "none"}, "notes_on_the_results": {"notes": ["Spin–orbit coupling doesn't change the gap in r²SCAN on this structure, and so is taken not to change HSE06's."]}, "run_times": {"this_property": ["HSE06 single point with band energies (12 atoms, 4×4×4 k-mesh, bands at 3 k-points): 10 s on 16 vCPUs (AMD EPYC).", "r²SCAN+SOC single point with band energies (12 atoms, 100 k-points, with a search for the band edges over many further k-points): 16 s on 16 vCPUs (Intel Xeon).", "Together these used 6.9 vCPU-minutes.", "Of these, the runs added for a study of the band edges with spin–orbit coupling (methods run: r²SCAN+SOC) used 4.3 vCPU-minutes.", "A calculation may also rest on runs that weren't added for it."]}}